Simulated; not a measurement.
{"formula": "RbKCdSn", "space_group": "Amm2", "property": "refractive index and optical absorption", "method": {"name": "r²SCAN by independent particles, moved to HSE06's gap, without excitons, local fields, phonons or spin–orbit coupling", "program": "dft", "known_error": "In our tests on 54 crystals with direct gaps over 1.2 eV, it missed the refractive index measured below the gap by 3% on average, while Abbe numbers were about a quarter too high, and absorption near the edge was often only half the measured."}, "caution": "The crystal's structure or ground state is in some doubt; see the notes after the results.", "values": {"refractive_index_at_long_wavelengths": 3.3, "electronic_permittivity": 10.9, "refractive_index_at_589_nm": 4.02, "refractive_index_at_589_nm_by_polarisation": {"along a": 4.38, "along b": 2.4, "along c": 4.87}, "birefringence_at_long_wavelengths": 0.755, "birefringence_at_589_nm": 2.473, "abbe_number": null, "onset_of_direct_absorption_at_1_per_μm_eV": 0.74, "onset_above_band_gap_eV": 0.37, "onset_of_direct_absorption_at_10_per_μm_eV": 1.6, "direct_absorption_at_589_nm_per_μm": 47, "efficiency_of_an_ideal_solar_cell_0.5_μm_thick_by_direct_absorption_percent": 6.8}, "structure": {"cell": {"a": 6.593, "b": 11.199, "c": 8.676}, "sites": [["Rb", "4d", 0, 0.171, 0], ["K", "4e", 0.5, 0.1705, 0.288], ["Cd", "4c", 0.2495, 0, 0.6413], ["Sn", "2a", 0, 0, 0.3833], ["Sn", "2b", 0.5, 0, 0.8987]], "relaxed_in": "r²SCAN", "starting_structure": "a calculated one from the Open Quantum Materials Database"}, "ground_state": {"method": "r²SCAN", "program": "dft", "energy_above_hull_meV_per_atom": 5, "magnetic_order": "none"}, "notes_on_the_results": {"notes": ["Every transition is moved up by 0.18 eV, which makes the least direct gap 0.69 eV, as in HSE06. The band gap in HSE06 is 0.37 eV, and without phonons nothing is absorbed between the two.", "The transition across r²SCAN's least direct gap, at Γ, is weak: its Kane energy 2|p|²/m is 0.24 eV, as a mean over polarisations (0.00 along a, 0.71 along b and 0.00 along c). The first transition at that point whose mean Kane energy is 1 eV or more lies 0.75 eV higher.", "Some polarisation reaches 1 per μm at 0.70 eV, and at 1.04 eV all of them do, a spread of 0.34 eV. By axis, it is first reached at 1.04 eV along a, 0.70 eV along b and 0.93 eV along c.", "Up to 8 eV, the mean ε₂, smoothed by 0.1 eV, has peaks of 19 at 2.3 eV and 6.0 at 4.7 eV.", "Light of 589 nm lies above the direct gap, so the index there is the real part of a complex one, which we haven't tested and which can change fast with the wavelength. The mean index doesn't rise from 656 nm to 486, where it is 4.77 and 2.70, so it has no Abbe number.", "Sunlight (AM1.5G) offers 67.3 mA/cm² above the band gap of 0.37 eV, of which a film 500 nm thick on a mirror, with no reflection at its front, absorbs 57.2 by direct transitions. With only the radiative loss of a perfect absorber with that gap, a film's efficiency would be 6.8%.", "The onsets share the error of HSE06's gap. In our tests on 27 semiconductors to which it gave under 1 eV, HSE06 missed the measured gap by 0.2 eV on average.", "The remaining notes are on the crystal's structure and ground state.", "In r²SCAN, a gap as narrow as this crystal's is often half the real one, or less."]}, "run_times": {"this_property": ["HSE06 single point with band energies, 2 runs (8 atoms, 54 k-points): 30 s (bands at 6 k-points) and 53 s (bands at 4 k-points) on 16 vCPUs (Intel Xeon).", "r²SCAN single point with independent-particle optics (8 atoms, 96 k-points, 24-point k-mesh for the optics, 106 bands, k·p interpolation between the k-points): 74 s on 4 vCPUs (Intel Xeon).", "r²SCAN single point with independent-particle optics (8 atoms, 96 k-points, 1 k-point for the optics, 15 empty bands): 38 s on 4 vCPUs (Intel Xeon).", "Together these used 30 vCPU-minutes."]}}